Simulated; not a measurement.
{"formula": "C22H30N4O6", "space_group": "P-1", "property": "spin–orbit splittings at the band edges", "method": {"name": "r²SCAN with spin–orbit coupling", "program": "dft", "known_error": "In our tests on 11 semiconductors with no atom heavier than tellurium, r²SCAN's split-off energies were typically 5% under the measured ones (in Carrier and Wei, arXiv:cond-mat/0403409), while its gaps are usually too narrow, and its spin splittings have had only one test against measurement (Sakano et al., arXiv:1205.3005)."}, "notes": ["The bands, and so the gap, were made self-consistent with spin–orbit coupling, with no atom moved.", "The crystal has an inversion, which with time reversal keeps every level twofold, so no band's spins are split.", "Coordinates of k are in the reciprocal axes of the conventional cell.", "The remaining notes are on the crystal's structure and ground state.", "In a crystal of molecules, the gap in r²SCAN+rVV10 was typically 35 to 45% narrower than by G₀W₀ in our tests."], "values": {"r²SCAN_gap_without_the_coupling_eV": 2.11, "r²SCAN_gap_with_the_coupling_eV": 2.11, "valence_top_at": "near k = (0, 0.08, −0.5)", "conduction_bottom_at": "zone-boundary point k = (0.5, 0, 0)", "valence_spin_splitting_meV": 0, "valence_spin_splitting_coefficient_α_eV_Å": 0, "conduction_spin_splitting_meV": 0, "conduction_spin_splitting_coefficient_α_eV_Å": 0}, "structure": {"cell": {"a": 5.877, "b": 7.158, "c": 13.102, "alpha": 95.82, "beta": 103.82, "gamma": 96.39}, "sites": [["C", "2i", 0.0206, 0.3371, 0.2793], ["C", "2i", 0.0012, 0.2861, 0.6553], ["C", "2i", 0.15, 0.6709, 0.2827], ["C", "2i", 0.1315, 0.6192, 0.6578], ["C", "2i", 0.1626, 0.4805, 0.25], ["C", "2i", 0.1466, 0.426, 0.6231], ["C", "2i", 0.2284, 0.7346, 0.005], ["C", "2i", 0.3024, 0.3792, 0.5569], ["C", "2i", 0.3247, 0.1796, 0.5192], ["C", "2i", 0.3444, 0.2601, 0.9094], ["C", "2i", 0.4476, -0.0009, 0.1333], ["H", "2i", 0.031, 0.1895, 0.2549], ["H", "2i", 0.0078, 0.1381, 0.6309], ["H", "2i", 0.0979, 0.8318, 0.9905], ["H", "2i", 0.1607, 0.6141, 0.0394], ["H", "2i", 0.2608, 0.7816, 0.2595], ["H", "2i", 0.2705, 0.1554, 0.4326], ["H", "2i", 0.1897, 0.1598, 0.8667], ["H", "2i", 0.2653, 0.682, 0.9303], ["H", "2i", 0.2228, 0.0736, 0.5502], ["H", "2i", 0.3041, 0.3015, 0.173], ["H", "2i", 0.3208, 0.3101, 0.9872], ["H", "2i", 0.3568, 0.6989, 0.5847], ["H", "2i", 0.3617, 0.3796, 0.8649], ["H", "2i", 0.379, 0.9402, 0.8143], ["H", "2i", 0.5106, 0.1595, 0.5425], ["O", "2i", 0.2707, 0.0815, 0.129], ["O", "2i", 0.2603, 0.7632, 0.6311], ["O", "2i", 0.3128, 0.4421, 0.1906], ["N", "2i", 0.4453, 0.8334, 0.0771], ["N", "2i", 0.4271, 0.5222, 0.5311]], "relaxed_in": "r²SCAN+rVV10", "starting_structure": "a measured one from the Crystallography Open Database"}, "ground_state": {"method": "r²SCAN+rVV10", "program": "dft", "energy_above_hull_meV_per_atom": 173, "magnetic_order": "none"}, "notes_on_the_results": {"notes": ["Without the coupling, neither edge is a threefold level that lies clear of the other bands, so no split-off energy is given.", "The remaining notes are on the crystal's structure and ground state.", "Its volume ends 9% smaller than in the measured structure from which it began. The calculation leaves out thermal and zero-point expansion."]}, "run_times": {"this_property": ["r²SCAN single point, 2 runs (62 atoms): 7 s (24 k-points) and 21 s (96 k-points) on 16 vCPUs (AMD EPYC).", "r²SCAN single point with band energies, 2 runs (62 atoms, 24 k-points): 18 s (bands at 60 k-points) and 26 s (bands at 109 k-points) on 16 vCPUs (AMD EPYC).", "r²SCAN+SOC single point with band energies (62 atoms, 24 k-points, with a search for the band edges over many further k-points): 26 s on 16 vCPUs (AMD EPYC).", "Together these used 26 vCPU-minutes."]}}